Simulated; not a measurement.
{"formula": "NiRh3Ir", "space_group": "P-1", "property": "relaxed structure and formation energy", "method": {"name": "r²SCAN", "program": "dft", "known_error": "On magnetic metals in our tests, it missed measured formation enthalpies by 0.08 eV per atom and volumes by 2% on average. Its competing phases and elements may have used any of our builds. Put on one zero, their energies agreed within 0.13 meV per atom in nine of ten, but about one magnetic run in fifty ended in another state."}, "notes": ["A learned potential took the relaxation's first steps, and DFT finished it. No distortion of lower symmetry was looked for, except any that an order of spins or orbitals brings, so the crystal may be unstable against one.", "The values with spin–orbit coupling rest on a further run, with no atom moved and the spins started along c. All the others leave it out.", "The hull is built from a list of measured and predicted phases of these elements, in the same method. Most of those were relaxed by a learned potential and then loosely by DFT, which in a few left the potential's cell as it was.", "In our tests the cohesive energies of 22 transition metals missed by 0.4 eV per atom on average, and a compound carries its elements' errors in proportion.", "The states at the Fermi level are averaged over about 0.1 eV.", "A label such as Rh1 counts that element's sites, in the structure's order.", "The formation energy is relative to ferromagnetic fcc Ni, fcc Rh and fcc Ir.", "Our list of phases has no other structure of this formula, so none was compared.", "r²SCAN can give a metal moments that are too large, or that the real one lacks, and can choose the wrong order."], "caution": "Some of these results are doubtful; see the notes after them.", "structure": {"cell": {"a": 4.609, "b": 4.628, "c": 6.995, "alpha": 109.01, "beta": 102.63, "gamma": 99.76}, "sites": [["Ni", "2i", 0.1469, 0.295, 0.0483], ["Rh", "2i", 0.2486, 0.5014, 0.7565], ["Rh", "2i", 0.3473, 0.6963, 0.4477], ["Rh", "2i", 0.4433, 0.8973, 0.1464], ["Ir", "2i", 0.0482, 0.0957, 0.3453]], "relaxed_in": "r²SCAN", "before_relaxation": {"source": "a calculated one from the Alexandria database", "space_group": "P-1", "cell": {"a": 4.66, "b": 4.672, "c": 7.072, "alpha": 108.96, "beta": 102.59, "gamma": 99.88}, "sites": [["Ni", "2i", 0.1464, 0.293, 0.0482], ["Rh", "2i", 0.2487, 0.5014, 0.7556], ["Rh", "2i", 0.3471, 0.6959, 0.4479], ["Rh", "2i", 0.443, 0.8965, 0.1469], ["Ir", "2i", 0.0479, 0.0954, 0.3455]]}}, "values": {"formation_energy_eV_per_atom": 0.016, "energy_above_hull_meV_per_atom": 33, "cohesive_energy_eV_per_atom": 5.6, "band_gap_eV": 0.0, "states_at_fermi_level_per_eV_per_atom": 1.24, "unenhanced_sommerfeld_coefficient_mJ_per_K2_per_mol_of_atoms": 2.92, "density_g_per_cm3": 13.99, "volume_Å3_per_atom": 13.29, "magnetic_order": "ferromagnetic", "kind_of_order_is_decided_in_this_method": false, "net_moment_μB_per_formula_unit": 1.5, "formation_energy_with_spin_orbit_eV_per_atom": 0.009, "band_gap_with_spin_orbit_eV": 0.0, "states_at_fermi_level_with_spin_orbit_per_eV_per_atom": 1.23, "dimensions_of_bonding": 3, "is_polar": false, "nearest_neighbours_Å": {"Rh–Rh": 2.59, "Ni–Ir": 2.6}, "neighbours": {"Ni": "2 Ir at 2.60 and 2.63 Å, 8 Rh at 2.61 to 2.68 Å and 2 Ni at 2.62 and 2.68 Å [cuboctahedron]", "Rh1": "6 Rh at 2.59 to 2.69 Å, 3 Ni (1 at 2.61, 1 at 2.63 and 1 at 2.67 Å) and 3 Ir (1 at 2.65, 1 at 2.68 and 1 at 2.72 Å) [cuboctahedron]", "Rh2": "7 Rh at 2.65 to 2.70 Å, 1 Ni at 2.65 Å and 4 Ir (2 at 2.67 and 2 at 2.68 Å) [cuboctahedron]", "Rh3": "6 Rh at 2.59 to 2.69 Å, 4 Ni at 2.61 to 2.68 Å and 2 Ir at 2.63 and 2.67 Å [cuboctahedron]", "Ir": "2 Ni at 2.60 and 2.63 Å, 9 Rh at 2.63 to 2.72 Å and 1 Ir at 2.68 Å [cuboctahedron]"}, "lowest_mixture_of_other_formulas": [{"formula": "Rh2Ir", "space_group": "Immm", "share_of_atoms": 0.375, "formation_energy_eV_per_atom": -0.025, "structure_is_from": "Alexandria"}, {"formula": "Rh4Ir", "space_group": "I4/m", "share_of_atoms": 0.375, "formation_energy_eV_per_atom": -0.018, "structure_is_from": "Alexandria"}, {"formula": "Ni4Rh", "space_group": "I4/m", "share_of_atoms": 0.25, "formation_energy_eV_per_atom": -0.002, "structure_is_from": "Alexandria"}], "energy_above_that_mixture_meV_per_atom": 33}, "notes_on_the_results": {"notes": ["The magnetic order is undecided, since the lowest states are too close to rank with confidence."]}, "run_times": {"relaxation_and_ground_state": ["The learned potential PET-OMat, first guess at the structure, which DFT may not use (10 atoms): 13 s on 4 vCPUs (AMD EPYC).", "r²SCAN single point (10 atoms, 75 k-points, spin-polarised): 16 s on 4 vCPUs (AMD EPYC).", "r²SCAN single point, 41 runs: from 10 s (10 atoms, 420 k-points, light settings) to 83 s (20 atoms, 432 k-points, spin-polarised) on 16 vCPUs (AMD EPYC), summing to 28 min.", "r²SCAN relaxation, 3 runs (spin-polarised): from 39 s (10 atoms, 320 k-points, 5 steps) to 1.9 min (10 atoms, 864 k-points, 4 steps) on 16 vCPUs (AMD EPYC), summing to 4.5 min.", "r²SCAN single point with band energies, 2 runs (10 atoms, 864 k-points, bands at 458 k-points, spin-polarised): 72 to 82 s each on 16 vCPUs (AMD EPYC).", "r²SCAN single point with density of states (10 atoms, 160 k-points, 1,280-point k-mesh for the density of states, spin-polarised): 25 s on 16 vCPUs (AMD EPYC).", "r²SCAN+SOC single point with density of states (10 atoms, 160 k-points, 1,280-point k-mesh for the density of states): 1.9 min on 16 vCPUs (AMD EPYC).", "Together these used 9.9 vCPU-hours."]}}